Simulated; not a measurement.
{"formula": "LaSc3Pt2", "space_group": "Pmc2_1", "property": "orbital make-up of the electronic states", "method": {"name": "r²SCAN, with Löwdin's projections of the states", "program": "our DFT code", "known_error": "In our tests on 61 crystals, our DFT code and VASP agreed within 0.05 eV on a centre and 1 point on a share nine times in ten, but another choice of orbitals often changes a share by 10 to 60% of itself, and typically moves a centre by 0.1 eV, or by 0.3 for an early metal's d and 0.7 for a metal's p."}, "notes": ["Our DFT code projects the states on free atoms' orbitals, made orthogonal by Löwdin's method, and our own script averages over energy, so counts and shares are approximate.", "A shell's centre is the mean energy of the middle 80% of its filled states, over all its element's atoms, and its marks are the means around their 10% and 90% points. Its count includes its share of the bonds, so a formally empty shell has one too.", "Energies are from the Fermi level, and states are counted down to −12 eV, or −17 for La 5d and Sc 3d. A shell may have gaps between its marks, so its centre is a mean and needn't be a level. Weight in a distant band can pull a mark far out, and the centre too.", "Densities of states are of both spins, and are converged to about 5%, except beside narrow peaks and in dips. Those at the Fermi level are averaged over about 0.1 eV, so beside a steep edge they take in its tail.", "The rest of the states lies in shells that aren't named, such as most elements' outer s, or in no orbital, as between the atoms. Most metals' empty p shells aren't projected on, so their neighbours' counts and shares take in part of that weight.", "The d shells of La and Sc are wide enough to take in part of the neighbours' states, so their weight in the filled states and at the Fermi level can be too high.", "The f shell of La is empty in the free atom, so its count is mixed in from other states, and its weight in the filled states and at the Fermi level depends much on the projection.", "These states are calculated without spin–orbit coupling, which would split Pt 5d."], "structure": {"cell": {"a": 4.559, "b": 8.616, "c": 6.847}, "sites": [["La", "2a", 0, 0.0723, 0], ["Sc", "2a", 0, 0.3439, 0.3645], ["Sc", "2b", 0.5, 0.1986, 0.6489], ["Sc", "2b", 0.5, 0.4297, 0.0245], ["Pt", "2a", 0, 0.3542, 0.7565], ["Pt", "2b", 0.5, 0.1715, 0.2661]], "relaxed_in": "r²SCAN", "starting_structure": "a calculated one from the Alexandria database"}, "values": {"filled_shells": {"La 5d": {"electrons_per_atom": 2.5, "centre_eV": -2.05, "lower_mark_eV": -4.5, "upper_mark_eV": -0.3}, "La 4f": {"electrons_per_atom": 0.2, "centre_eV": -2.07, "lower_mark_eV": -4.1, "upper_mark_eV": -0.2}, "Sc 3d": {"electrons_per_atom": 1.8, "centre_eV": -1.89, "lower_mark_eV": -4.2, "upper_mark_eV": -0.2}, "Pt 5d": {"electrons_per_atom": 8.9, "centre_eV": -3.8, "lower_mark_eV": -4.3, "upper_mark_eV": -3.4}}, "states_at_the_fermi_level_per_eV_per_atom": 0.59, "mean_states_per_eV_per_atom_in_ranges_from_the_fermi_level": {"−1.5 to 0 eV": 0.67, "−0.3 to 0 eV": 0.74, "0 to 0.3 eV": 0.85, "0 to 1.5 eV": 1.16}, "shares_at_the_fermi_level_percent": {"Sc 3d": 48, "La 5d": 22, "Pt 5d": 4, "La 4f": 2, "the rest": 24}, "states_at_the_fermi_level_per_eV_per_atom_of_its_element": {"La 5d": 0.76, "La 4f": 0.069, "Sc 3d": 0.57, "Pt 5d": 0.077}}, "ground_state": {"method": "r²SCAN", "program": "our DFT code", "energy_above_hull_meV_per_atom": 24, "magnetic_order": "none"}, "notes_on_the_results": {"notes": ["Within 1.5 eV of the Fermi level the density of states, per eV and atom and averaged over about 0.1 eV, is highest (1.92) at +1.15 eV. Within 1.5 eV of the Fermi level it is lowest (0.33) at −0.85 eV."]}, "run_times": {"this_property": ["Our DFT code, r²SCAN single point with density of states (12 atoms, 160 k-points, 1,200-point k-mesh for the density of states): 81 s on 16 vCPUs (AMD EPYC)."]}}